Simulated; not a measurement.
{"formula": "CrW3O12", "space_group": "P1", "property": "Seebeck coefficient against doping and temperature", "of": {"carriers": "electrons"}, "method": {"name": "Boltzmann equation at a constant relaxation time, on r²SCAN's bands with spin–orbit coupling", "program": "The DFT code and BoltzTraP2 26.3.1", "known_error": "In our only tests with gaps over 1 eV in r²SCAN, on three oxides and TiCoSb, whose gaps reach 2.2 eV, it fell short of all 14 measured coefficients, typically by a third."}, "notes": ["BoltzTraP2 interpolated the bands from 361 k-points that symmetry leaves distinct, and misses further points near the edges by about 2 meV.", "Each mass is that of one parabolic band with as many electrons and the same conductivity or Seebeck coefficient.", "The values without an axis are for grains of all orientations side by side. In so low a symmetry the axes are the conductivity's principal ones, which are found anew at each doping and temperature.", "While one sign of carrier conducts, the coefficient depends on how the relaxation time changes with energy, and not on its length. The second set of values has scattering in proportion to the density of states, which in doped crystals missed measurements by more, nearly always falling short, and sometimes had the wrong sign.", "Doping only moves the Fermi level in the static crystal's bands, which is crude at 10²¹ per cm³. Phonon drag and polarons are left out, and whether the crystal can be so doped or so heated isn't calculated.", "The remaining notes are on the crystal's structure and ground state.", "The gap in r²SCAN is typically 20 to 30% too narrow, by our tests."], "caution": "Some of these results are doubtful; see the notes after them.", "structure": {"cell": {"a": 5.226, "b": 5.381, "c": 7.284, "alpha": 88.44, "beta": 89.94, "gamma": 90.11}, "sites": [["Cr", "1a", 0, 0, 0], ["W", "1a", 0.0127, 0.1208, 0.4999], ["W", "1a", 0.4882, 0.5011, 0.03], ["W", "1a", 0.4954, 0.623, 0.5312], ["O", "1a", 0.0766, 0.0767, 0.2668], ["O", "1a", 0.2016, 0.3456, 0.9892], ["O", "1a", 0.2163, 0.8072, 0.5711], ["O", "1a", 0.2714, 0.8592, 0.9802], ["O", "1a", 0.2862, 0.3048, 0.5644], ["O", "1a", 0.4299, 0.5905, 0.2765], ["O", "1a", 0.5778, 0.5771, 0.7829], ["O", "1a", 0.7022, 0.2602, 0.0708], ["O", "1a", 0.7228, 0.8685, 0.4945], ["O", "1a", 0.783, 0.3665, 0.4892], ["O", "1a", 0.8049, 0.7802, 0.064], ["O", "1a", 0.9179, 0.0669, 0.7876]], "relaxed_in": "r²SCAN", "starting_structure": "a calculated one from the Alexandria database"}, "values": {"net_doping_per_cm3": [1e+18, 1e+19, 1e+20, 1e+21], "seebeck_coefficient_microvolt_per_K": {"300 K": [-746, -548, -352, -165], "600 K": [-809, -611, -412, -214], "900 K": [-834, -636, -438, -238]}, "seebeck_coefficient_with_scattering_by_density_of_states_microvolt_per_K": {"300 K": [-654, -456, -264, -109], "600 K": [-768, -570, -373, -185], "900 K": [-812, -614, -416, -221]}, "seebeck_coefficient_by_axis_microvolt_per_K": {"best conducting": {"300 K": [-743, -545, -348, -162], "600 K": [-808, -610, -411, -214], "900 K": [-834, -636, -437, -238]}, "second": {"300 K": [-748, -550, -354, -170], "600 K": [-812, -614, -415, -217], "900 K": [-836, -637, -439, -238]}, "third": {"300 K": [-753, -554, -358, -168], "600 K": [-809, -611, -412, -213], "900 K": [-834, -636, -437, -237]}}, "conductivity_over_relaxation_time_1e18_per_ohm_m_s": {"300 K": [0.0062, 0.061, 0.6, 5.3], "600 K": [0.0041, 0.041, 0.4, 3.7], "900 K": [0.003, 0.03, 0.3, 2.8]}, "conductivity_over_relaxation_time_by_axis_1e18_per_ohm_m_s": {"best conducting": {"300 K": [0.0099, 0.099, 0.98, 8.5], "600 K": [0.0064, 0.064, 0.64, 5.9], "900 K": [0.0048, 0.048, 0.47, 4.5]}, "second": {"300 K": [0.0048, 0.048, 0.47, 4.1], "600 K": [0.0032, 0.032, 0.32, 3.0], "900 K": [0.0024, 0.024, 0.24, 2.3]}, "third": {"300 K": [0.0037, 0.037, 0.37, 3.2], "600 K": [0.0025, 0.025, 0.25, 2.3], "900 K": [0.0019, 0.019, 0.18, 1.7]}}, "undoped_seebeck_coefficient_microvolt_per_K": {"900 K": 502}, "undoped_seebeck_coefficient_with_scattering_by_density_of_states_microvolt_per_K": {"900 K": 583}, "undoped_seebeck_coefficient_by_axis_microvolt_per_K": {"best conducting": {"900 K": 765}, "second": {"900 K": 296}, "third": {"900 K": 361}}, "undoped_conductivity_over_relaxation_time_1e18_per_ohm_m_s": {"900 K": 7.6e-05}, "undoped_conductivity_over_relaxation_time_by_axis_1e18_per_ohm_m_s": {"best conducting": {"900 K": 9.1e-05}, "second": {"900 K": 7.6e-05}, "third": {"900 K": 6e-05}}, "undoped_carriers_of_each_sign_per_cm3": {"900 K": 7700000000000000.0}, "fermi_level_above_the_conduction_band_bottom_eV": {"300 K": [-0.16, -0.1, -0.04, 0.03], "600 K": [-0.38, -0.26, -0.14, -0.02], "900 K": [-0.62, -0.44, -0.26, -0.08]}, "conductivity_mass_in_electron_masses": {"300 K": [4.6, 4.6, 4.7, 5.3], "600 K": [6.9, 6.9, 7.0, 7.5], "900 K": [9.3, 9.3, 9.4, 10]}, "seebeck_mass_in_electron_masses": {"300 K": [7.1, 7.1, 7.1, 7.0], "600 K": [5.8, 5.8, 5.7, 5.4], "900 K": [4.7, 4.7, 4.6, 4.4]}, "highest_power_factor_over_relaxation_time_1e10_W_per_m_K2_s": {"300 K": 14, "600 K": 17, "900 K": 16}, "doping_at_that_power_factor_per_cm3": {"300 K": 9e+20, "600 K": 1e+21, "900 K": 1e+21}, "seebeck_coefficient_at_that_power_factor_microvolt_per_K": {"300 K": -177, "600 K": -214, "900 K": -238}, "gap_of_these_bands_eV": 1.97}, "ground_state": {"method": "r²SCAN", "program": "dft", "energy_above_hull_meV_per_atom": 60, "magnetic_order": "none"}, "notes_on_the_results": {"notes": ["The bands have a gap of 1.97 eV, against a gap of 2.00 eV without spin–orbit coupling.", "Within 0.3 eV of their bottom, the conduction bands have minima at a point near k = (0.38, 0.1, 0.23) (2 valleys, in one spin–orbit branch), at a point near k = (0.1, −0.11, 0.08) (2 valleys, in one spin–orbit branch, 0.01 eV higher), at the zone-boundary point k = (0.5, 0, 0.5) (one valley, in one spin–orbit branch, 0.04 eV higher), at the zone-boundary point k = (0.5, −0.5, 0) (one valley, in one spin–orbit branch, 0.05 eV higher) and further off at other points. Here k is in the reciprocal axes of the conventional cell. Valleys with a barrier of under 15 meV between them count as one. Where the coupling parts the spins, a valley that is named for a point may lie beside it.", "The undoped values hang on the gap, and the coefficient above all on the assumption that electrons and holes have the same relaxation time. At 900 K they hold only for a perfect crystal, since a real one's defects can outnumber so few carriers. At 900 K the coefficient can be tens of μV/K off, since the sums count no state over 18 kT from the Fermi level. At 300 and 600 K the gap is too wide for the sums to give them.", "The highest power factor is sought among the dopings of 10¹⁷ to 10²¹ per cm³ that give the coefficient the carriers' own sign, and leave the Fermi level within 0.5 eV of the gap. At 600 and 900 K it is still rising at one of those limits."]}, "run_times": {"this_property": ["r²SCAN+SOC single point with band energies, 3 runs (16 atoms, 48 k-points): from 74 s (bands at 152 k-points) to 90 s (bands at 151 k-points) on 16 vCPUs (Intel Xeon), summing to 4.2 min.", "BoltzTraP2, band interpolation and Boltzmann transport (16 atoms, 32 bands, 361 irreducible k-points): 7 s on 4 vCPUs (AMD EPYC).", "BoltzTraP2, band interpolation and search for valleys (16 atoms, 32 bands, 361 irreducible k-points): 3 s on 4 vCPUs (AMD EPYC).", "Together these used 68 vCPU-minutes."]}}